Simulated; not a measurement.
{"fragment": "Ru(acac)2(CO)2", "formula": "RuC12H14O6", "covered_by": "Al*, 21 in the cell, or 13.2 a nm²", "abbreviations": {"acac": "acetylacetonate, C5H7O2"}, "face": "Ru(0001)", "about": "Part of a network of reactions for the thermal atomic layer deposition of Ru on itself. The slab was cut from the crystal at rev-vdW-DF2's lattice (a = 2.711, c = 4.276 Å), and is 6.4 Å thick, with its lowest 50% of atoms held. In rev-vdW-DF2's tests of this slab with Cl, CO and an adatom, a finer k-mesh than the energies' moved an energy of adsorption by up to 0.01 eV (0.5%), a wider cell (where the site was the same) by 0.01 eV (0.6%), and more held layers by 0.07 eV (3.3%), where the percentages are of those energies' mean size.", "method": "Plane-wave PAW DFT in our DFT code. rev-vdW-DF2 made the structures and vibrations, from starts that learned potentials proposed, and r²SCAN+rVV10, optB88-vdW and RPBE are single points on those structures. optB88-vdW is close kin to rev-vdW-DF2, so their agreement shows little. RPBE has no dispersion, so it binds large fragments too weakly, to the slab and to each other. A star marks what is adsorbed. Energies are electronic, with no zero-point energy unless they say so. PET-MAD ran with D3 dispersion. The slab is Ru100, with its lowest 50 atoms held, in a cell of 1.59 nm² by 30 Å, with a dipole correction. Its k-mesh is 2×2 shifted for structures and 3×3 shifted for energies, which are extrapolated from a Gaussian smearing of 0.2 eV. Each energy had a search for lower electronic states. rev-vdW-DF2's also tested for a magnet, and the other methods have spin only where it found one. In a bond or a structure the slab's atoms are marked (s) and the layer's (l), and z is from the slab's highest atom under the layer alone. Atoms count as bonded within 1.22 times the sum of their covalent radii plus 0.1 Å, and hollows of different stacking aren't told apart. Wavenumbers are with the slab held still, so by the reduced mass the stretch of a bond to one of its atoms is too low, by up to about half where that atom is much the lighter. The layer is held still too, so the stretch of a heavy atom's bond to one of its light atoms can be several times too low. The layer serves as the surface. Its atoms stay near their places in the lowest arrangement found in which all touch the slab, and none of the slab's moves by over about 1.8 Å. Each energy is taken against that layer alone. Whatever the equation names is added to the whole layer. Whether such a layer would form, or last at a process's temperature, isn't tested here.", "the_layer_alone_in_rev-vdW-DF2": {"copies_by_their_bonds": {"Al to 3 Ru": 21}, "contacts_of_bonding_length_between_copies": {"Al–Al": 51}}, "known_errors": ["Against 9 binding energies of H, O and small molecules on Ru, Rh and Ir, derived from measurements, the mean absolute error was 0.33 eV (29% of the mean size) in rev-vdW-DF2, 0.49 (43%) in r²SCAN+rVV10, 0.33 (29%) in optB88-vdW and 0.29 (25%) in RPBE. In rev-vdW-DF2, all of them were too strong. RPBE's error is mostly that of NH₃ and two alkanes, which it binds too weakly or not at all. In rev-vdW-DF2, 7 differences between them of over 0.2 eV (0.61 on average) were 25% off, and 100% had the right sign. So rev-vdW-DF2 missed our pass mark (0.2 eV and 25%, with differences under 50% off and 85% right in sign). Trends between faces are barely tested. No measured case had a halogen, a precursor or a large ligand, or was on Mo or a compound.", "In all 26 whole reactions that were checked against tabulated enthalpies (of metal halides, carbonyls and RuO₄), all four methods put the way from the gaseous precursor to the film too far uphill, by a mean 1.6 to 1.9 eV a molecule (47% to 57% of the mean size). Their spread doesn't show this error, and how it's shared among the steps is unknown.", "That check is of clean faces. Among spectators only two values were checked, water's binding among O on Ru and CO's barrier to burning among O on Rh (with 0.44 of a layer, against the measured 0.5), and the mean absolute error was 0.18 eV (20% of the mean size) in rev-vdW-DF2, 0.33 (37%) in r²SCAN+rVV10, 0.18 (21%) in optB88-vdW and 0.27 (30%) in RPBE. These are too few for a pass.", "A lower arrangement may exist. A fragment that is no step's reactant has seldom had such a start.", "Of 161 random states and tops on covered faces, a search twice as long from another seed found one lower by over 0.1 eV for 29 (18%), by 1.12 eV at most, and only a higher one for 25. It found one for 1 of the 2 that had none.", "In 14 random cases with no spin in the narrower cells, VASP's r²SCAN+rVV10 gave the saddles' heights over their two ends within 0.008 eV of this program's on average (1.0% of their mean size), and 0.04 eV at worst."], "search": "The learned potential PET-MAD relaxed 112 starts, and then 96 changes to the lowest. The starts brought the free molecule down onto the layer, so a lower form may lie behind a barrier. Another learned potential relaxed the lowest again, with more starts. DFT relaxed 4 of the proposed structures. The given state is from one that was taken from the path of a step.", "reaction": "Ru(acac)2(CO)2(g) → Ru(acac)2(CO)2*", "its_energy_eV": {"covered": {"rev-vdW-DF2": -3.44, "r²SCAN+rVV10": -4.18, "optB88-vdW": -3.7, "RPBE": -0.03, "range": "4.15 eV, 146% of their mean size (0.74 eV without RPBE)", "signs": "too near zero to tell"}, "clean": {"rev-vdW-DF2": -2.88, "r²SCAN+rVV10": -3.7, "optB88-vdW": -2.76, "RPBE": 0.52}}, "rise_from_the_clean_face_eV": {"rev-vdW-DF2": -0.56, "r²SCAN+rVV10": -0.48, "optB88-vdW": -0.93, "RPBE": -0.55, "range": "0.45 eV, 71% of their mean size (0.45 eV without RPBE)", "signs": "agree"}, "in_rev-vdW-DF2": {"bonded": "Ru to 1 Al; O to 2 Al; C to 1 Al (×4); O to 1 Al (×3)", "bonded_on_the_clean_face": "Ru to 1 Ru; O to 1 Ru (×3); C to 1 Ru (×2); H to 1 Ru; C to 2 Ru", "bonds_to_the_slab_Å": {"Ru1–Al(l)": [3.12], "O7–Al(l)": [1.89, 1.94], "C10–Al(l)": [2.18], "O15–Al(l)": [1.88], "C20–Al(l)": [2.05], "O21–Al(l)": [1.84], "C22–Al(l)": [2.23], "C30–Al(l)": [2.03], "O31–Al(l)": [1.92]}, "own_bonds_Å": {"C2–C6": 1.49, "C6–O7": 1.39, "C6–C8": 1.35, "C8–C10": 1.49, "C10–C11": 1.52, "Ru1–O15": 2.17, "C10–O15": 1.5, "C16–C20": 1.53, "Ru1–O21": 2.11, "C20–O21": 1.47, "C20–C22": 1.53, "C22–C24": 1.44, "C24–C25": 1.5, "Ru1–O29": 2.08, "C24–O29": 1.27, "Ru1–C30": 1.86, "C30–O31": 1.28, "Ru1–C32": 1.84, "C32–O33": 1.17}, "bader_charge_e": -4.93, "bader_charges_e": {"Ru1": 1.03, "C2": 0.03, "C6": 0.43, "O7": -1.46, "C8": -0.04, "C10": -0.15, "C11": 0.02, "O15": -1.26, "C16": 0.02, "C20": -0.13, "O21": -1.29, "C22": -0.47, "C24": 0.77, "C25": 0.01, "O29": -1.09, "C30": 0.04, "O31": -1.3, "C32": 0.89, "O33": -1.13}, "work_function_eV": {"the_layer_alone": 4.56, "with_it": 4.1}, "structure_Å": "Ru1 0.00 0.00 4.71; C2 4.37 -1.28 5.17; H3 4.30 -0.21 5.44; H4 5.32 -1.42 4.62; H5 4.41 -1.87 6.09; C6 3.20 -1.68 4.35; O7 2.98 -0.91 3.21; C8 2.36 -2.71 4.63; H9 2.61 -3.31 5.51; C10 1.06 -3.01 3.97; C11 0.11 -3.62 4.98; H12 -0.89 -3.78 4.56; H13 0.49 -4.60 5.32; H14 0.02 -2.96 5.87; O15 0.47 -1.73 3.49; C16 -3.63 -0.30 4.99; H17 -3.83 -1.36 4.77; H18 -4.60 0.18 5.20; H19 -3.00 -0.23 5.89; C20 -2.97 0.38 3.79; O21 -1.71 -0.34 3.52; C22 -2.69 1.86 4.06; H23 -3.64 2.41 4.14; C24 -1.85 2.27 5.15; C25 -2.06 3.64 5.76; H26 -2.40 3.52 6.80; H27 -2.80 4.23 5.20; H28 -1.10 4.17 5.79; O29 -0.92 1.59 5.69; C30 0.91 1.21 3.63; O31 2.02 1.86 3.74; C32 1.29 -0.01 6.02; O33 2.03 0.04 6.91; Al(l) -0.08 1.26 1.86; Al(l) 1.52 -1.29 1.99; Al(l) 3.96 0.12 1.98; Al(l) 1.28 -4.14 2.12; Al(l) -3.96 0.28 2.00; Al(l) -1.42 -1.36 2.02; Al(l) -2.43 2.80 2.06; Al(l) 2.51 2.58 2.03"}, "notes": ["Ru(acac)2(CO)2* is bound differently on the clean face (Ru to 1 Ru; O to 1 Ru (×3); C to 1 Ru (×2); H to 1 Ru; C to 2 Ru), so the two faces' values are of unlike states."], "doubts": ["Some of these results are doubtful; see the notes after them."], "notes_on_the_results": {"doubts": ["Ru(acac)2(CO)2* moves an atom of the slab or the layer by 1.32 Å, so it doesn't simply lie on the face as that was cut."]}, "run_times": ["a search for a fragment's layers with the learned potential PET-MAD (131 atoms): 2,350 s on 16 vCPUs (Intel Xeon).", "anneals by molecular dynamics, and relaxations with a learned potential, and not DFT (121 atoms): 147 s on one shared H100.", "relaxations with a learned potential, and not DFT, 2 runs (121 to 154 atoms): 2 to 71 s each on one shared H100.", "rev-vdW-DF2 relaxation of a slab in our DFT code, 9 runs (121 to 154 atoms): 115 to 1,412 s each on 16 vCPUs (AMD EPYC, Intel Xeon).", "rev-vdW-DF2 single point on a slab in our DFT code, with a search for lower electronic states, 2 runs (121 atoms): 125 to 1,157 s each on 16 vCPUs (AMD EPYC, Intel Xeon).", "a search for a fragment's poses with the learned potential PET-MAD (154 atoms): 2,696 s on 16 vCPUs (AMD EPYC).", "a run of our DFT code that needed more memory, 2 runs (121 to 154 atoms): 328 to 422 s each on 16 vCPUs (AMD EPYC, Intel Xeon).", "rev-vdW-DF2 single point on a slab in our DFT code, with a search for lower electronic states, 2 runs (121 to 154 atoms): 565 to 595 s each on 32 vCPUs (AMD EPYC).", "r²SCAN+rVV10 single point on a slab in our DFT code, with a search for lower electronic states, 2 runs (121 to 154 atoms): 600 to 694 s each on 16 vCPUs (AMD EPYC, Intel Xeon).", "optB88-vdW single point on a slab in our DFT code, with a search for lower electronic states, 2 runs (121 to 154 atoms): 150 to 197 s each on 16 vCPUs (AMD EPYC).", "RPBE single point on a slab in our DFT code, with a search for lower electronic states, 2 runs (121 to 154 atoms): 103 to 122 s each on 16 vCPUs (AMD EPYC).", "rev-vdW-DF2 force constants of an adsorbate by finite differences in our DFT code, 6 runs (154 atoms): 1,511 to 3,521 s each on 16 vCPUs (AMD EPYC, Intel Xeon)."]}